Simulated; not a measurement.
{"formula": "Rb3YBi2S6", "space_group": "C2/m", "property": "relaxed structure and formation energy", "method": {"name": "r²SCAN+rVV10", "program": "dft"}, "notes": ["A learned potential took the relaxation's first steps, and DFT finished it. No distortion of lower symmetry was looked for, except any that an order of spins or orbitals brings, so the crystal may be unstable against one.", "The values with spin–orbit coupling rest on a further run, with no atom moved. All the others leave it out. In our tests on four compounds of Pb, formation energies lay 0.12 eV per atom below measured enthalpies on average without the coupling, and 0.03 below with it.", "The hull is built from a list of measured and predicted phases of these elements, in the same method. Most of those were relaxed by a learned potential and then loosely by DFT, which in a few left the potential's cell as it was.", "In our tests the cohesive energies of 22 transition metals missed by 0.4 eV per atom on average, and a compound carries its elements' errors in proportion.", "Without spin–orbit coupling, which lowers free atoms of Tl, Pb, Bi and Po, the cohesive energy is too high.", "A label such as Rb1 counts that element's sites, in the structure's order.", "Our list of phases has no other structure of this formula, so none was compared.", "Without spin–orbit coupling, the gap in r²SCAN+rVV10 of a compound of Pb, Bi or Po can be far wider than the real one, as it is in PbTe and Bi₂Te₃.", "With spin–orbit coupling a gap in r²SCAN+rVV10 is usually too narrow, so it needn't be nearer the real one than the gap without."], "values": {"formation_energy_eV_per_atom": -1.353, "energy_above_hull_meV_per_atom": 0, "cohesive_energy_eV_per_atom": 3.89, "band_gap_eV": 2.39, "gap_is_direct": true, "least_direct_gap_eV": 2.39, "density_g_per_cm3": 4.74, "volume_Å3_per_atom": 27.9, "magnetic_order": "none", "formation_energy_with_spin_orbit_eV_per_atom": -1.293, "band_gap_with_spin_orbit_eV": 1.83, "least_direct_gap_with_spin_orbit_eV": 1.83, "dimensions_of_bonding": 3, "is_polar": false, "nearest_neighbours_Å": {"Y–S": 2.77, "Bi–S": 2.84, "Rb–S": 3.28}, "neighbours": {"Rb1": "6 S (4 at 3.28 and 2 at 3.34 Å) [RbS₆ octahedron, angles 76 to 104°]", "Rb2": "6 S (2 at 3.28, 2 at 3.30 and 2 at 3.32 Å) [RbS₆ octahedron, angles 75 to 104°]", "Y": "6 S (4 at 2.77 and 2 at 2.78 Å) [YS₆ octahedron]", "Bi": "6 S at 2.84 Å [BiS₆ octahedron, angles 84 to 94°]", "S1": "1 Y at 2.78 Å, 2 Bi at 2.84 Å and 3 Rb (2 at 3.30 and 1 at 3.34 Å)", "S2": "1 Y at 2.77 Å, 2 Bi at 2.84 Å and 3 Rb (2 at 3.28 and 1 at 3.32 Å)"}, "lowest_mixture_of_other_formulas": [{"formula": "Rb2YBiS4", "space_group": "P2/m", "share_of_atoms": 0.667, "formation_energy_eV_per_atom": -1.561, "structure_is_from": "Alexandria"}, {"formula": "RbBiS2", "space_group": "R-3m", "share_of_atoms": 0.333, "formation_energy_eV_per_atom": -0.934, "structure_is_from": "the Materials Project"}], "energy_above_that_mixture_meV_per_atom": -2}, "structure": {"cell": {"a": 7.126, "b": 12.341, "c": 7.976, "beta": 107.34}, "sites": [["Rb", "2a", 0, 0, 0], ["Rb", "4g", 0, 0.3304, 0], ["Y", "2d", 0, 0.5, 0.5], ["Bi", "4h", 0, 0.1664, 0.5], ["S", "4i", 0.2411, 0, 0.7001], ["S", "8j", 0.2291, 0.3372, 0.6989]], "relaxed_in": "r²SCAN+rVV10", "before_relaxation": {"source": "a calculated one from the Alexandria database", "space_group": "C2/m", "cell": {"a": 7.214, "b": 12.494, "c": 8.06, "beta": 107.35}, "sites": [["Rb", "2a", 0, 0, 0], ["Rb", "4g", 0, 0.3307, 0], ["Y", "2d", 0, 0.5, 0.5], ["Bi", "4h", 0, 0.1664, 0.5], ["S", "4i", 0.2406, 0, 0.6977], ["S", "8j", 0.2282, 0.3374, 0.6969]]}}, "notes_on_the_results": {"notes": ["Through its 6 S, Y shares edges with 6 Bi. Through its 6 S, Bi shares edges with 3 Y and 3 Bi. That count leaves out Rb.", "The formation energy is relative to bcc Rb, hcp Y (ferromagnetic in r²SCAN+rVV10, unlike the real metal; the moments lower that metal by about 40 meV per Y atom), rhombohedral Bi and orthorhombic S₈.", "The relaxed crystal is itself among the listed phases, one from Alexandria.", "No moments survive from a start with parallel spins.", "The band gap is direct, at the zone-boundary point k = (0, 0, 0.5). The valence bands are as high at a point near k = (0.04, 0, −0.29), to within 0.01 eV. Here k is in the reciprocal axes of the conventional cell."], "on_the_method": {"known_error": "On compounds with a large volume per atom in our tests, it missed measured formation enthalpies by 0.06 eV per atom and volumes by 1.7% on average. Its competing phases and elements may have used any of our builds. Put on one zero, their energies agreed within 0.13 meV per atom in nine of ten, but about one magnetic run in fifty ended in another state."}}, "run_times": {"relaxation_and_ground_state": ["The learned potential PET-MAD, first guess at the structure, which DFT may not use (12 atoms): 10 s on 4 vCPUs (AMD EPYC).", "r²SCAN+rVV10 single point, 2 runs (12 atoms): 10 s (3×3×3 k-mesh) and 15 s (30 k-points, spin-polarised) on 4 vCPUs.", "r²SCAN+rVV10 single point (12 atoms, 108 k-points): 6 s on 16 vCPUs (AMD EPYC).", "r²SCAN+rVV10 relaxation (12 atoms, 30 k-points, 5 steps): 13 s on 16 vCPUs (Intel Xeon).", "r²SCAN+rVV10 single point with band energies, 2 runs (12 atoms, 30 k-points): 6 s (bands at 32 k-points) and 7 s (bands at 68 k-points) on 16 vCPUs (AMD EPYC).", "r²SCAN+rVV10 single point with band energies (12 atoms, 30 k-points, bands at 15 k-points): 11 s on 4 vCPUs (Intel Xeon).", "r²SCAN+rVV10+SOC single point with band energies, 2 runs (12 atoms, 3×3×3 k-mesh): 9 s (with a search for the band edges over many further k-points) and 12 s (bands at 9 k-points) on 16 vCPUs (AMD EPYC).", "Together these used 17 vCPU-minutes."]}}